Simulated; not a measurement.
{"formula": "Ba3SrLa2Te6", "space_group": "C2/m", "property": "band gap", "method": {"name": "HSE06, without phonons or spin–orbit coupling, but for the values that name the coupling", "program": "dft", "known_error": "In our tests HSE06 closed several narrow gaps, of up to 0.3 eV, and an optical one of 0.75 eV. A zero can also be false where the real crystal has a lower symmetry."}, "notes": ["The calculation keeps the crystal's symmetry, so it could miss a gap that needs orbitals or charges to order, or atoms to pair."], "values": {"band_gap_eV": 0.0, "band_gap_with_spin_orbit_eV": 0.0}, "structure": {"cell": {"a": 8.213, "b": 14.219, "c": 8.328, "beta": 109.16}, "sites": [["Ba", "2a", 0, 0, 0], ["Ba", "4g", 0, 0.3348, 0], ["Sr", "2d", 0, 0.5, 0.5], ["La", "4h", 0, 0.1669, 0.5], ["Te", "4i", 0.2395, 0, 0.73], ["Te", "8j", 0.2458, 0.3315, 0.7316]], "relaxed_in": "r²SCAN+rVV10", "starting_structure": "a calculated one from the Alexandria database"}, "ground_state": {"method": "r²SCAN+rVV10", "program": "dft", "energy_above_hull_meV_per_atom": 28, "band_gap_eV": 0.0, "band_gap_with_spin_orbit_eV": 0.0, "magnetic_order": "none"}, "notes_on_the_results": {"notes": ["When HSE06 is made self-consistent with spin–orbit coupling, there is still no gap."]}, "run_times": {"this_property": ["HSE06 single point with band energies (12 atoms, 36 k-points, bands at 10 k-points): 28 s on 32 vCPUs (AMD EPYC).", "r²SCAN+SOC single point with band energies (12 atoms, 63 k-points, with a search for the band edges over many further k-points): 79 s on 16 vCPUs (AMD EPYC).", "HSE06+SOC single point with band energies (12 atoms, 36 k-points, bands at 2 k-points): 3.1 min on 32 vCPUs (AMD EPYC).", "r²SCAN single point (12 atoms, 3×3×3 k-mesh): 14 s on 4 vCPUs (AMD EPYC).", "r²SCAN single point (12 atoms, 6×6×6 k-mesh): 16 s on 16 vCPUs (AMD EPYC).", "r²SCAN single point with band energies (12 atoms, 96 k-points, bands at 150 k-points): 39 s on 16 vCPUs (AMD EPYC).", "Together these used 2.5 vCPU-hours."]}}